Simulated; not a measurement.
{"defect": "F in place of O", "place": "2.1 Å from the electrode's outer plane at interface 1", "stack": "amorphous HfO₂ and amorphous SiO₂ between TiN(001) electrodes with 1.7 more O per nm²", "series": ["F in place of O, in a stack of amorphous HfO₂ and amorphous SiO₂ between TiN(001) electrodes with 1.7 more O per nm², by its depth", "Impurities in place of O at interface 1, in a stack of amorphous HfO₂ and amorphous SiO₂ between TiN(001) electrodes with 1.7 more O per nm², by the element"], "model": "The clean cell has 311 atoms and an area of 116 Å², with sides of 10.8 and 10.8 Å. It repeats the electrode and the oxide with no vacuum, so it's a shorted capacitor with two interfaces, whose outer planes of metal are 23.0 Å apart. The amorphous HfO₂ lies at interface 1 and reaches 12.2 Å from it, and the amorphous SiO₂ at interface 2. The electrode is 5 atomic planes of rock-salt TiN(001). It has r²SCAN's lattice. The oxide has 2 O atoms beyond its formula for each interface. So thin a glass lies partly in layers along the electrodes. The clean stack has fields of its own, which a charged defect feels: its bands fall towards the boundary between the oxides from both sides, by about 1.2 eV through the SiO₂. The learned potential PET-MAD melted the oxide and cooled it over 19 ps to its bulk's density, with springs that kept the electrode whole, the silica fully bonded and the layers from mixing. r²SCAN took the lowest of 3 such stacks, tried 56 local disturbances on it (none of the last round lowered it by over 0.06 eV), and relaxed its atoms and period. It is one model, and a real interface has many structures. A barrier comes from a straight line through the oxide's inner potentials, extended towards the metal, though in a glass they can bend. ", "method": "Plane-wave PAW DFT, with waves that fade out about a cutoff of 510 eV and end at 561, a shifted 2×2×1 k-mesh and 0.2 eV of Gaussian smearing, extrapolated to none. The meta-GGA r²SCAN relaxed all the atoms. The screened hybrid HSE06, the meta-GGA LAK and the GGA PBEsol are single points on its structures. Each functional's last run had a search for lower electronic states, and a free spin unless a note says otherwise. A hybrid gives the oxide the widest gap of these, and is the least suited to the metal. The learned potential PET-MAD relaxed 14 starts at this site. r²SCAN relaxed 1 of the resulting forms. Before r²SCAN's lowest form was chosen, another learned potential relaxed 64 distortions of the best so far, and r²SCAN relaxed 1 of the new forms that it gave. The lattice is the clean stack's. Every formation energy includes r²SCAN's step to a 4×4×1 mesh, which is +0.01 eV. The oxide's band edges are its bulk's in the same functional, lined up by the potential at its inner atoms. A glass's lie in the tails of its bands. The cell is neutral, so any charge on the defect comes from the electrodes, whose Fermi level sets it. Every value is for this cell's 8.6 × 10¹³ defects per cm², with no correction to a lone defect. Inside the oxide that density favours smaller charges, lowers a positive defect's levels and raises a negative one's. No value has vibrations or temperature.", "known_errors": "Against 10 measured barriers for electrons, in stacks with stoichiometric interfaces, HSE06 was 1.34 eV off on average (42% of their size), mostly too low. That failed our check, as it did no better between like cases than predicting no change. Against 8 measured barriers for electrons, in stacks with oxidised interfaces, HSE06 was 0.80 eV off on average (25% of their size), mostly too low. That failed our check, as it did no better between like cases than predicting no change. A defect's shift of the barrier had the measured sign in 9 of 9 cases in HSE06, as a median over sites, though 7 of those medians were under 0.1 eV. No formation energy or size of a shift was checked. Where this model's barriers differ from a real gate's, a defect inside the oxide can take another charge there, and its energy differs by about its charge times that. In r²SCAN, doubling the cell's area (at one k-point) lowered the formation energies of charged defects inside the oxide by 0.07 to 0.21 eV in HfO₂ (four cases, averaging 3.5% of their mean size) and by 0.4 to 0.5 eV in SiO₂ (three, 23%). It moved two in amorphous Al₂O₃ by −0.1 and +0.7 eV, the second of which had rebuilt the small cell's glass, and two at an interface by up to 0.06 eV. A harder search, from other random starts, agreed within 0.02 eV in 22 of 23 sampled cases, and lowered one O vacancy in a glass by 1.4 eV (23%). Both used only PET-MAD. Further starts from another learned potential lowered 5 of 50 cases by over 0.1 eV, by a median of 0.4 eV (19%) and up to 4.8, and the method says whether this case had those. No search annealed, so a lower form can still be missed, above all in a glass.", "conventions": "A formation energy exchanges atoms with F₂ molecules and O₂ molecules. Edges and peaks count from the Fermi level, and the near atoms' places from the defect, with z rising through the oxide from interface 1 to 2. The barrier runs from the Fermi level to the oxide's conduction edge. The bands' shift fades towards a far electrode because the two are shorted. The barrier's shift follows that of the bands back to the nearer interface, and a positive one raises the electrode's effective work function. A peak is one in the density of Kohn–Sham states on the oxide's atoms near the defect, between −5 and +2.8 eV, and isn't a charge transition level. An orbital of both spins that lay wholly on those atoms would count as two states.", "the_site_in_the_clean_stack_in_r²SCAN": [{"atom": "O181", "bonds_angstrom": ["Hf 1.95", "Ti 2.08", "Hf 2.09"], "bader_charge": -1.32}], "formation_energy_eV": {"HSE06": 0.38, "LAK": 0.4, "r²SCAN": 0.37, "PBEsol": 0.31}, "shift_of_that_barrier_eV": {"HSE06": -0.17, "LAK": -0.17, "r²SCAN": -0.17, "PBEsol": -0.15}, "agreement_of_the_functionals": {"formation_energy": "the same sign in all, with a spread of 0.09 eV, or 25% of its mean size", "shift_of_the_barrier": "the same sign in all, with a spread of 0.02 eV, or 12% of its mean size"}, "relaxed_structure": {"r²SCAN": {"bonds_angstrom": {"F312": {"Hf132": 2.05, "Hf174": 2.23, "Ti110": 2.25}}, "largest_move_of_a_host_atom_angstrom": {"within 5 Å": 0.15, "beyond": 0.1}, "near_atoms_angstrom": {"F312": [0.0, 0.0, 0.0], "Hf132": [1.29, -0.01, 1.59], "Hf174": [-2.2, -0.32, 0.14], "Ti110": [0.07, 0.24, -2.24], "O309": [-2.04, 1.76, 0.05], "O180": [0.13, 1.66, 2.18], "O232": [2.5, -1.27, 0.02], "O214": [-1.66, -2.29, -0.06], "N107": [0.42, -1.83, -2.16], "N108": [-2.04, -0.19, -2.02], "N105": [2.09, 0.66, -2.15], "O162": [-2.07, -0.45, 2.26], "O160": [1.23, -2.05, 2.09], "N120": [-0.38, 2.3, -2.17], "O219": [1.71, 2.78, -0.08], "Ti109": [2.43, -1.39, -2.15], "Ti118": [-1.66, -2.29, -2.14]}}}, "other_minima_without_the_electronic_search": {"r²SCAN": [{"eV_higher": 0.44, "bonded_to": "two Hf and one Ti"}]}, "electrons": {"HSE06": {"oxide_edges_nearest_the_defect_in_the_clean_stack_eV": {"valence": -4.18}, "those_edges_as_the_layer_of_defects_shifts_them_eV": {"valence": -4.31, "conduction": 1.24}, "peaks_that_it_adds_in_that_gap": "none found", "bader_electrons_gained_by_the_electrode": 0.47, "bader_charges": {"F312": -0.81, "Hf132": 2.76, "Hf174": 2.66, "Ti110": 1.93}, "their_changes_from_the_clean_stack": {"Hf132": 0.02, "Hf174": -0.03, "Ti110": -0.08}, "spin_on_the_near_atoms_muB": 0.0, "shift_of_the_oxide's_bands_eV_by_distance_from_that_interface": {"5 Å": -0.13, "8 Å": -0.15, "11 Å": -0.15, "15 Å": -0.11, "19 Å": -0.04}}, "LAK": {"oxide_edges_nearest_the_defect_in_the_clean_stack_eV": {"valence": -3.49}, "those_edges_as_the_layer_of_defects_shifts_them_eV": {"valence": -3.62, "conduction": 0.96}, "peaks_that_it_adds_in_that_gap": "none found", "bader_electrons_gained_by_the_electrode": 0.48, "bader_charges": {"F312": -0.82, "Hf132": 2.75, "Hf174": 2.68, "Ti110": 1.94}, "their_changes_from_the_clean_stack": {"Hf132": 0.02, "Hf174": -0.03, "Ti110": -0.07}, "spin_on_the_near_atoms_muB": 0.0, "shift_of_the_oxide's_bands_eV_by_distance_from_that_interface": {"5 Å": -0.13, "8 Å": -0.15, "11 Å": -0.15, "15 Å": -0.11, "19 Å": -0.04}}, "r²SCAN": {"oxide_edges_nearest_the_defect_in_the_clean_stack_eV": {"valence": -3.34}, "those_edges_as_the_layer_of_defects_shifts_them_eV": {"valence": -3.47, "conduction": 0.97}, "peaks_that_it_adds_in_that_gap": "none found", "bader_electrons_gained_by_the_electrode": 0.45, "bader_charges": {"F312": -0.81, "Hf132": 2.71, "Hf174": 2.62, "Ti110": 1.88}, "their_changes_from_the_clean_stack": {"Hf132": 0.02, "Hf174": -0.03, "Ti110": -0.07}, "spin_on_the_near_atoms_muB": 0.0, "shift_of_the_oxide's_bands_eV_by_distance_from_that_interface": {"5 Å": -0.13, "8 Å": -0.14, "11 Å": -0.14, "15 Å": -0.11, "19 Å": -0.04}}, "PBEsol": {"oxide_edges_nearest_the_defect_in_the_clean_stack_eV": {"valence": -2.91}, "those_edges_as_the_layer_of_defects_shifts_them_eV": {"valence": -3.02, "conduction": 0.87}, "peaks_that_it_adds_in_that_gap": "none found", "bader_electrons_gained_by_the_electrode": 0.43, "bader_charges": {"F312": -0.78, "Hf132": 2.6, "Hf174": 2.5, "Ti110": 1.78}, "their_changes_from_the_clean_stack": {"Hf132": 0.02, "Hf174": -0.03, "Ti110": -0.07}, "spin_on_the_near_atoms_muB": 0.0, "shift_of_the_oxide's_bands_eV_by_distance_from_that_interface": {"5 Å": -0.11, "8 Å": -0.13, "11 Å": -0.13, "15 Å": -0.1, "19 Å": -0.03}}}, "run_times": ["search of the defect's forms with the learned potential PET-MAD (311 atoms): 224 s on 16 vCPUs (AMD EPYC).", "relaxation with r²SCAN, 3 runs (311 atoms): 142 to 1,387 s each on 16 vCPUs (AMD EPYC).", "single point with r²SCAN, 4 runs (311 atoms): 472 to 1,513 s each on 32 vCPUs (AMD EPYC).", "relaxations with a learned potential, and not DFT (311 atoms): 7 s on one shared H100.", "single point with HSE06 (311 atoms): 339 s on one H100.", "single point with HSE06 (311 atoms): 410 s on one H200.", "single point with LAK, 2 runs (311 atoms): 738 to 1,236 s each on 32 vCPUs (AMD EPYC).", "single point with PBEsol, 2 runs (311 atoms): 500 to 1,060 s each on 32 vCPUs (AMD EPYC)."]}